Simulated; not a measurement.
{"formula": "FeNb4S8", "space_group": "C2/m", "property": "plasma frequency and Fermi velocity", "method": {"name": "r²SCAN+rVV10", "program": "The DFT code and BoltzTraP2 26.3.1", "known_error": "In our tests on 28 metals, its plasma frequencies missed the measured ones by 13% in the median and were mostly too high, most of all in the magnets Fe and FeSn, at 1.7 and 2.6 times the measured."}, "notes": ["BoltzTraP2 interpolated the bands from 5380 irreducible k-points. The sums over the Fermi surface are at 300 K, without spin–orbit coupling, averaged over magnetic domains. The plasma frequency is Drude's, unscreened. All electrons are taken to have one mean free path λ, which isn't calculated. Correlations that make electrons heavier are left out.", "These are the figures of the magnetic order that is given, and can change much with that order.", "The remaining notes are on the crystal's structure and ground state.", "Without a U, r²SCAN+rVV10 can turn an insulating sulfide or selenide with moments into a metal, as r²SCAN did GaV₄S₈ in our tests, though most such metals had no gap in HSE06 either.", "r²SCAN+rVV10 can give a metal moments that are too large, or that the real one lacks, and can choose the wrong order."], "caution": "The crystal's structure or ground state is in some doubt; see the notes after the results.", "structure": {"cell": {"a": 24.831, "b": 3.342, "c": 5.783, "beta": 103.78}, "sites": [["Fe", "2a", 0, 0, 0], ["Nb", "4i", 0.1268, 0, 0.1324], ["Nb", "4i", 0.3745, 0, 0.3846], ["S", "4i", 0.0597, 0, 0.392], ["S", "4i", 0.1907, 0, 0.5247], ["S", "4i", 0.3107, 0, 0.981], ["S", "4i", 0.4387, 0, 0.1098]], "relaxed_in": "r²SCAN+rVV10", "starting_structure": "a calculated one from the Materials Project"}, "values": {"plasma_frequency_eV": 1.42, "rms_fermi_velocity_1e5_m_per_s": 1.93, "resistivity_times_mean_free_path_1e-16_ohm_m2": 51.5, "lowest_plasma_frequency_eV": 0.82, "highest_plasma_frequency_eV": 1.77, "resistivity_times_mean_free_path_along_best_axis_1e-16_ohm_m2": 35.6, "resistivity_times_mean_free_path_along_worst_axis_1e-16_ohm_m2": 127}, "ground_state": {"method": "r²SCAN+rVV10", "program": "dft", "energy_above_hull_meV_per_atom": 29, "magnetic_order": "antiferromagnetic"}, "notes_on_the_results": {"notes": ["The plasma frequency is 1.77 eV at 2° from c, 1.50 along b and 0.82 at 2° from the normal to the bc plane, with a root mean square of 1.42. On their own k-mesh, these sums have 0.37 states per eV and atom at the Fermi level.", "The resistivity times λ is 35.6 × 10⁻¹⁶ Ω m² along c, 44.8 along b and 127 normal to the bc plane, with a harmonic mean of 51.5.", "The remaining notes are on the crystal's structure and ground state.", "The crystal lies 29 meV per atom above another structure of this formula, one from the Materials Project in space group P6_3/mmc.", "In its magnetic order, a distortion shifts atoms by up to 0.01 Å, which is averaged out in the structure that is given."]}, "run_times": {"this_property": ["r²SCAN+rVV10 single point with band energies, 25 runs (26 atoms, 216 k-points, spin-polarised): from 3.6 min (bands at 448 k-points) to 6.9 min (bands at 378 k-points) on 16 vCPUs (AMD EPYC), summing to 2.0 h.", "BoltzTraP2, band interpolation and Boltzmann transport, 4 runs (26 atoms, 16 bands): from 3 s (99 irreducible k-points) to 19 s (1,891 irreducible k-points) on 4 vCPUs (AMD EPYC), summing to 33 s.", "BoltzTraP2, band interpolation and Boltzmann transport (26 atoms, 16 bands, 5,380 irreducible k-points): 91 s on 32 vCPUs (AMD EPYC).", "Together these used 33 vCPU-hours."]}}